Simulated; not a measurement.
{"formula": "Sc3Se", "space_group": "Pnma", "property": "altermagnetism and spin splitting", "method": {"name": "r²SCAN", "program": "The DFT code and BoltzTraP2 26.3.1", "known_error": "Its classing of a given order agreed with a second analysis for all 137 antiferromagnets in our tests, and r²SCAN overstated the largest splitting by 40% in the one metal that we set against photoemission (Yang et al., arXiv:2405.12575)."}, "caution": "The crystal's structure or ground state is in some doubt; see the notes after the results.", "values": {"is_altermagnet": true, "largest_spin_moment_within_a_sphere_μB": 0.24, "wave_type": "d", "mean_splitting_in_the_top_1_eV_of_filled_states_eV": 0.03, "mean_splitting_in_the_bottom_1_eV_of_empty_states_eV": 0.031, "largest_splitting_in_those_filled_states_eV": 0.195, "largest_spin_polarisation_of_a_current_percent": 16, "is_clearly_below_other_sorts_of_order": null, "best_other_order_less_best_altermagnet_meV_per_magnetic_atom": 12}, "structure": {"cell": {"a": 6.578, "b": 8.743, "c": 6.086}, "sites": [["Sc", "4c", 0.0207, 0.25, 0.1684], ["Sc", "8d", 0.1925, 0.0477, 0.6304], ["Se", "4c", 0.3647, 0.25, 0.9196]], "relaxed_in": "r²SCAN", "starting_structure": "a calculated one from the Alexandria database"}, "ground_state": {"method": "r²SCAN", "program": "dft", "energy_above_hull_meV_per_atom": 24, "magnetic_order": "antiferromagnetic"}, "notes_on_the_results": {"notes": ["In the calculated order, spins are parallel out to 3.10 Å, and opposed in all of the Sc2–Sc2 pairs at 3.24 Å and in none at 3.54 Å. An element's sites are numbered as they come in the structure. The real crystal's pattern can be another.", "It is an altermagnet, of d-wave type. No translation or inversion takes one spin's atoms to the other's, but a twofold screw rotation does. So the two spins' bands are split, with a sign that changes across two surfaces through Γ. Of the orders that were searched, the best that isn't an altermagnet lies 12 meV per magnetic atom higher. That compares the best order of each sort on the structure and k-points of the search's rougher runs, and so leaves out what each gains by relaxing. An order that alternates from cell to cell is no altermagnet. For each of the 7 distinct ways to double the cell, the one that is most like this order was also run, with no atom moved from this order's own relaxed structure. The lowest of those, which alternates across the (100) planes, lies 15 meV per magnetic atom higher. The energy that is given for the best other order counts the lowest of the doubled cells too.", "The splittings leave out spin–orbit coupling, and are between each band and the same band of the other spin at its k-point. A mean splitting is over a mesh of 251 k-points that is skewed to keep off the planes where symmetry allows no splitting. The largest splitting found in the top 1 eV of the filled states is 0.19 eV, between −0.60 and −0.41 eV from the Fermi level, at a point near k = (0.3, 0.38, 0.14). Bands are paired in order of energy, which understates a splitting where they cross. By BoltzTraP2, at 300 K and with one relaxation time for both spins, a current is polarised by up to 16%, one way roughly along [1 0 1] and the other way roughly along [1 0 −1]. Here k is in the reciprocal axes of the conventional cell.", "The remaining notes are on the crystal's structure and ground state.", "DFT often gives a metal weak moments that the real one lacks, so this one's may not be real."]}, "run_times": {"this_property": ["r²SCAN single point with band energies (16 atoms, 240 k-points, bands at 125 k-points, spin-polarised): 57 s on 16 vCPUs (AMD EPYC).", "BoltzTraP2, band interpolation and Boltzmann transport for one spin (16 atoms, 11 bands, 180 irreducible k-points): 2 s on 16 vCPUs (AMD EPYC).", "r²SCAN single point, 9 runs (spin-polarised): from 39 s (16 atoms, 192 k-points) to 5.7 min (32 atoms, 96 k-points) on 16 vCPUs, summing to 25 min.", "Together these used 6.9 vCPU-hours."]}}